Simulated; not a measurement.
{"formula": "Zr5RuSb2", "space_group": "I4/mcm", "property": "Bader charges", "method": {"name": "r²SCAN, with Bader's analysis of the density", "program": "our DFT code", "known_error": "In our tests on over 100 crystals, our DFT code's and VASP's mean charges of an element differed by 0.01 e in the median, and by about 0.3 e at most, in perchlorates, where our DFT code's match a calculation with all the electrons."}, "notes": ["Sites are numbered by element in the order of the structure's list, and are given only where an element's atoms differ by 0.05 e or more.", "A Bader charge is not an oxidation state: in a salt it's usually smaller, and in an alloy it also counts how the atoms share the space.", "Our own script averages the atoms' charges, and gives any maximum of the density on a bond between two like atoms of a non-metal or metalloid to those atoms.", "Electrons between the atoms, as in an electride, count as an atom's unless the density has a maximum there.", "The values leave out spin–orbit coupling."], "structure": {"cell": {"a": 11.089, "c": 5.649}, "sites": [["Zr", "4b", 0, 0.5, 0.25], ["Zr", "16k", 0.0732, 0.2055, 0], ["Ru", "4a", 0, 0, 0.25], ["Sb", "8h", 0.1628, 0.6628, 0]], "relaxed_in": "r²SCAN", "starting_structure": "a calculated one, made by putting other elements into a structure from the Materials Project or the Crystallography Open Database and relaxing it with the learned potential PET-OMat"}, "values": {"mean_charges_e": {"Zr": 1.13, "Ru": -2.15, "Sb": -1.74}, "charges_of_unlike_sites_e": {"Zr1": 0.77, "Zr2": 1.22}, "mean_basin_volumes_Å3": {"Zr": 17.3, "Ru": 24.4, "Sb": 31.5}}, "ground_state": {"method": "r²SCAN", "program": "our DFT code", "energy_above_hull_meV_per_atom": 74, "magnetic_order": "none"}, "run_times": {"this_property": ["Our DFT code, r²SCAN single point with Bader charges (16 atoms, 320 k-points): 28 s on 16 vCPUs (Intel Xeon)."]}}